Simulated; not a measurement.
{"formula": "Ti2AlN", "space_group": "P6_3/mmc", "property": "dilute substitutional solute", "of": {"solute": "Zn"}, "method": {"name": "r²SCAN supercell, relaxed in a fixed cell and corrected for its strain", "program": "dft", "known_error": "In pure non-magnetic metals, plain r²SCAN missed 22 measured heats of solution by 0.13 eV on average and up to 0.5, 32 changes of volume by 0.6 Å³ and up to 3.8, with transition metals' the worst, and 18 bindings with a vacancy by 0.07 eV and up to 0.2, and all three heats at saturation were 0.3 to 0.7 eV too high; no compound was checked."}, "notes": ["One atom of Zn took the place of one of Al or Ti or N in a supercell of 96 atoms that repeats every 10.3 Å, and the atoms were relaxed in the fixed cell. Each of three unlike sites was calculated.", "No site between the atoms was calculated. Each relaxation kept its starting symmetry, so a lower form with less would have been missed. Zero-point motion and the entropy of vibrations are left out."], "values": {"replaces": "Al", "heat_of_solution_from_its_element_eV": -0.2, "chemical_potential_of_the_replaced_atom_for_that_heat_from_its_element_eV": -0.78, "heat_of_solution_at_saturation_eV": 0.13, "change_of_volume_Å3_per_solute_atom": -0.1}, "structure": {"cell": {"a": 2.976, "c": 13.622}, "sites": [["Ti", "4f", "1/3", "2/3", 0.5856], ["Al", "2c", "1/3", "2/3", 0.25], ["N", "2a", 0, 0, 0]], "relaxed_in": "r²SCAN", "starting_structure": "a calculated one from the Materials Project"}, "ground_state": {"method": "r²SCAN", "program": "dft", "energy_above_hull_meV_per_atom": 0, "magnetic_order": "none"}, "notes_on_the_results": {"notes": ["Its heat of solution on Al is −0.20 eV, counted from hcp Zn (space group P6_3/mmc), so dissolving it gives off heat. That is for the growth of the host that favours the solute most, with a chemical potential, counted from the element at 0 K, of −0.78 eV for Al, in equilibrium with solid Ti₂N from the Materials Project. It would be 2.09 eV on Ti and 3.64 eV on N, in the growth that favours each. So those differences aren't site preferences. In a growth in which the host is poorest in Al, the Zn prefers the site of Al to that of Ti by 2.77 eV. In a growth in which the host is poorest in Ti, the Zn prefers the site of Al to that of Ti by 1.80 eV. In a growth in which the host is poorest in N, the Zn prefers the site of Al to that of Ti by 2.71 eV. At saturation the heat on Al is 0.13 eV, with chemical potentials, counted from the elements at 0 K, of −0.10 eV for Zn and −0.54 eV for Al, in equilibrium with solid Ti₂ZnN from the Materials Project. The higher that is, the less dissolves.", "Relaxing moves the nearest atoms: 6 Ti by 0.01 Å outwards on average; 6 Al by 0.02 Å inwards on average. By the cell's stress and the host's bulk modulus, each atom of Zn would hardly change the crystal's volume, by −0.1 Å³. No moment was put on the solute."]}, "run_times": {"this_property": ["Choice of a supercell: 2 s on 16 vCPUs (Intel Xeon).", "r²SCAN single point, 3 runs (8 atoms, 2,160 k-points): 15 to 16 s each on 4 vCPUs, summing to 46 s.", "r²SCAN single point, 6 runs (96 atoms): from 57 s (18 k-points, spin-polarised) to 3.6 min (180 k-points) on 16 vCPUs (AMD EPYC), summing to 12 min.", "r²SCAN relaxation in a fixed cell, 6 runs (96 atoms, 18 k-points): from 36 s (4 steps) to 98 s (5 steps) on 16 vCPUs (AMD EPYC), summing to 7.0 min.", "Together these used 5.2 vCPU-hours.", "Its runs, timed or not, include those on the perfect crystal, but not any shared ones behind its elements' energies and its competing phases."]}}